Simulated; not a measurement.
{"formula": "Y4RuCu3", "space_group": "P4/mmm", "property": "vacancy", "of": {"defect": "Cu vacancy", "site": ["Cu", "2h", 0.5, 0.5, 0.2495], "charge": 0}, "method": {"name": "r²SCAN supercell, relaxed in a fixed cell", "program": "dft", "known_error": "In 25 pure metals the vacancy's energy was 0.3 eV from the measured one on average and up to 1.1 eV off; no alloy or metallic compound was checked, and of magnetic compounds only two oxides, whose O vacancies were 0.3 and 0.9 eV too high."}, "notes": ["It is in a supercell of 64 atoms that repeats every 9.7 Å.", "In the compound the chemical potential of Cu is at most its element's, and wherever it is lower, the vacancy costs less by as much.", "An element's sites are numbered in the order in which the structure lists them."], "values": {"formation_energy_with_its_atom_put_in_its_element_eV": 0.8, "the_same_with_no_atom_moved_eV": 0.84, "element_as": "fcc Cu (space group Fm-3m)", "change_of_net_moment_muB": 0.0}, "structure": {"cell": {"a": 3.439, "c": 13.861}, "sites": [["Y", "2g", 0, 0, 0.1194], ["Y", "2g", 0, 0, 0.3739], ["Ru", "1c", 0.5, 0.5, 0], ["Cu", "1d", 0.5, 0.5, 0.5], ["Cu", "2h", 0.5, 0.5, 0.2495]], "relaxed_in": "r²SCAN", "starting_structure": "a calculated one from the Alexandria database"}, "ground_state": {"method": "r²SCAN", "program": "dft", "energy_above_hull_meV_per_atom": 13, "magnetic_order": "none"}, "notes_on_the_results": {"notes": ["Of the sites that DFT relaxed, the cheapest is Cu2.", "Relaxing moves the nearest atoms: 8 Y by 0.01 Å inwards; 5 Cu by 0.04 Å outwards; 1 Ru by 0.02 Å outwards.", "A learned potential (PET-OMat) gave DFT its first guesses, and found no other low minimum by pushing the atoms around this vacancy. Also relaxed: Cu1, 0.12 eV higher (its largest move is Cu's 0.04 Å)."]}, "run_times": {"this_property": ["The learned potential PET-OMat, relaxations of a supercell with a vacancy (63 atoms, 2 defect positions): 27 s on 16 vCPUs (Intel Xeon).", "r²SCAN relaxation in a fixed cell, 3 runs (18 k-points, 4 steps): from 23 s (63 atoms) to 81 s (64 atoms) on 16 vCPUs, summing to 2.4 min.", "r²SCAN single point, 8 runs (63 atoms): from 22 s (18 k-points) to 92 s (18 k-points, spin-polarised) on 16 vCPUs, summing to 6.7 min.", "r²SCAN single point, 2 runs (8 atoms): 10 s (144 k-points) and 23 s (864 k-points) on 4 vCPUs (Intel Xeon).", "Together these used 2.6 vCPU-hours.", "Its runs, timed or not, include those on the perfect crystal, but not any shared ones behind its element's energy."]}}